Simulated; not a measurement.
{"formula": "TlScGa2Br6", "space_group": "R3", "property": "spin–orbit splittings at the band edges", "method": {"name": "r²SCAN with spin–orbit coupling", "program": "dft", "known_error": "In our tests on 11 semiconductors with no atom heavier than tellurium, r²SCAN's split-off energies were typically 5% under the measured ones (in Carrier and Wei, arXiv:cond-mat/0403409), while its gaps are usually too narrow, and its spin splittings have had only one test against measurement (Sakano et al., arXiv:1205.3005)."}, "notes": ["The bands, and so the gap, were made self-consistent with spin–orbit coupling, with no atom moved.", "Coordinates of k are in the reciprocal axes of the conventional cell.", "The remaining notes are on the crystal's structure and ground state.", "The gap of a halide in r²SCAN+rVV10 is typically 25 to 35% too narrow, by our tests."], "structure": {"cell": {"a": 7.601, "c": 19.821}, "sites": [["Tl", "3a", 0, 0, 0], ["Sc", "3a", 0, 0, 0.489], ["Ga", "3a", 0, 0, 0.2929], ["Ga", "3a", 0, 0, 0.8095], ["Br", "9b", 0.0201, 0.7309, 0.4056], ["Br", "9b", 0.0157, 0.2957, 0.5621]], "relaxed_in": "r²SCAN+rVV10", "starting_structure": "a calculated one from the Alexandria database"}, "values": {"r²SCAN_gap_without_the_coupling_eV": 2.28, "r²SCAN_gap_with_the_coupling_eV": 2.23, "valence_top_at": "Γ", "conduction_bottom_at": "near k = (0.44, 0.04, 0.52)", "valence_spin_splitting_meV": 0, "valence_spin_splitting_coefficient_α_eV_Å": 0.11, "conduction_spin_splitting_meV": 21, "conduction_spin_splitting_coefficient_α_eV_Å": 0.21}, "ground_state": {"method": "r²SCAN+rVV10", "program": "dft", "energy_above_hull_meV_per_atom": 122, "magnetic_order": "none"}, "notes_on_the_results": {"notes": ["Without the coupling, the conduction edge at the zone-boundary point k = (0.5, 0, 0.5) has three levels within 209 meV. With it, the second pair of levels there lies 191 meV higher than the first, and the third 248 meV higher. The closest fit to one threefold level has a split-off energy of 107 meV. That doesn't count as a value, since without the coupling another level lies 795 meV higher, and the coupling here may be strong enough to mingle the two.", "Without the coupling, the valence edge isn't a threefold level that lies clear of the other bands, so it gets no split-off energy.", "Spins at the valence edge: the band's two branches lie within 1 meV of each other. Near Γ they part by 2αk, with a linear coefficient α of 0.11 eV Å across [0 0 1] and next to nothing along it. The spins mix Rashba's pattern with a radial one. Their component along any one axis makes up at most 50% of their squared length, with each direction of k weighted by its splitting squared. Rashba's pattern makes up 37% of the spins' squared length, with the same weights.", "Spins at the conduction edge: the band's two branches lie 21 meV apart. The edge lies 0.053 Å⁻¹ from the zone-boundary point k = (0.5, 0, 0.5), where time reversal makes them meet, and 4.9 meV lower than the band there. Near that point they part by 2αk, with a linear coefficient α of 0.21 eV Å roughly along [3 −1 0], 0.07 roughly along [2 3 0], and next to nothing at right angles to both. The spins keep mostly to one axis, roughly along [2 2 1]. Their component along it makes up 90% of their squared length, with each direction of k weighted by its splitting squared. The points that are equivalent to it, or nearly, have other axes, and over them all the share is 61%. Rashba's pattern makes up 61% of the spins' squared length, with the same weights."]}, "run_times": {"this_property": ["r²SCAN single point, 2 runs (10 atoms): 7 s (3×3×3 k-mesh) and 22 s (5×5×5 k-mesh) on 4 vCPUs (Intel Xeon).", "r²SCAN single point with band energies, 4 runs (10 atoms, 3×3×3 k-mesh): from 15 s (bands at 15 k-points) to 25 s (bands at 51 k-points) on 4 vCPUs (Intel Xeon), summing to 83 s.", "r²SCAN+SOC single point with band energies (10 atoms, 3×3×3 k-mesh, with a search for the band edges over many further k-points): 44 s on 16 vCPUs (Intel Xeon).", "Together these used 19 vCPU-minutes."]}}